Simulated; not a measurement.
{"formula": "SmTbNBr3", "space_group": "C2/m", "property": "band gap", "method": {"name": "HSE06, without phonons or spin–orbit coupling", "program": "our DFT code", "known_error": "In our tests on six semiconductors with 4f electrons in the core, HSE06's gap was narrower than the measured one, mostly an edge of absorption, by 0.35 eV on average and by up to 0.6."}, "notes": ["HSE06's band edges were sought on its k-mesh, at points where the ground state's bands lie at or near their edges, and where its own levels pointed to a narrower gap. So a place that symmetry doesn't fix is usually taken from those bands, and is only rough.", "Real 4f levels can lie within the gap, and absorb light below it.", "Coordinates of k are in the reciprocal axes of the conventional cell.", "The remaining notes are on the crystal's structure and ground state.", "Sm and Tb are calculated as trivalent, with their 4f electrons held in the core, so those moments and levels are left out. Their PAW files are pslibrary's, regenerated with an added f projector that was set by agreement with VASP.", "Sm's empty 4f level may really lie below the conduction band, and narrow the gap."], "caution": "The crystal's structure or ground state is in some doubt; see the notes after the results.", "values": {"band_gap_eV": 2.72, "gap_type": "indirect", "valence_top_at": "zone-boundary point k = (0.5, 0.5, 0)", "conduction_bottom_at": "zone-boundary point k = (1, 0, 0)", "least_direct_gap_eV": 3.28, "least_direct_gap_at": "near k = (0.78, 0, −0.1)"}, "structure": {"cell": {"a": 16.774, "b": 3.921, "c": 11.054, "beta": 120.51}, "sites": [["Sm", "4i", 0.1348, 0, 0.2872], ["Tb", "4i", 0.418, 0, 0.0449], ["N", "4i", 0.4274, 0, 0.8484], ["Br", "4i", 0.0515, 0, 0.7426], ["Br", "4i", 0.2252, 0, 0.115], ["Br", "4i", 0.3399, 0, 0.4843]], "relaxed_in": "r²SCAN+rVV10", "starting_structure": "a calculated one from the Open Quantum Materials Database"}, "ground_state": {"method": "r²SCAN+rVV10", "program": "our DFT code", "energy_above_hull_meV_per_atom": 5, "band_gap_eV": 2.02, "magnetic_order_without_4f_moments": "none"}, "notes_on_the_results": {"notes": ["The remaining notes are on the crystal's structure and ground state.", "The crystal's strongest bonds, judged by their lengths, formed layers before its relaxation, and now form a three-dimensional network."]}, "run_times": {"this_property": ["Our DFT code, HSE06 single point with band energies (12 atoms, 36 k-points, bands at 4 k-points): 2.1 min on 16 vCPUs (Intel Xeon)."]}}